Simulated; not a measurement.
{"material": "amorphous SiO₂/largely crystalline HfO₂ with an oxide layer of 75% Po and 25% Ta", "family": "dipole layers between amorphous silica and largely crystalline hafnia", "design": {"dopant": "Po", "codopant": "Ta", "share": 25}, "added_cations_1e14_per_cm2": {"Po": 5.44, "Ta": 1.81}, "method": "Learned potentials made this structure. NEP89 quenched the two films, and PET-MAD relaxed them, and then, with every mass set to 25 u, melted the middle of the stack at 5000 K, held it at 3200 K for 4.5 ps, cooled it to 1400 K in 9 ps and then to 100 K, and relaxed it. r²SCAN in our DFT code at 500 eV (PAW, Γ point, dipole correction) then relaxed it for up to 12 steps, towards 0.12 eV/Å. Atoms tagged 0 stayed where the potentials put them, and those tagged 2 moved as one body. The undoped stacks' and crystalline oxides' values were calculated beforehand in our DFT code, with the same PAW files. A threshold shift is the vacuum step of a blank, which is the same stack with a layer of HfO₂, less this stack's.", "check_against_measurements": {"summary": "This method missed its check against measured shifts twice. At first, against the stack with no layer, only three of La, Al, Y, Mg and Sc had the right sign, where four were asked. The blank was brought in after that, and Ti, Ta, Sr and three lanthanides were tried, the last with Y standing in for them in the melt. Differences between layers were then 0.32 V off (root mean square), where 0.25 was allowed and predicting no change gives 0.44. Against the blank, ten of the 11 shifts were too negative, and two of the three measured as positive weren't reproduced. The most negative shift was about twice the largest reported for it, and for the four new elements with negative measured shifts, differences were no better than predicting none. So the check supports a large change's direction, and not its size. Most measured doses are unknown, and two values are inferred from abstracts. The other elements, and the gap, thickness and energy, are unchecked.", "properties": {"threshold shift": {"bar": "missed, with differences between layers 0.32 V off, where 0.25 was allowed and predicting no change gives 0.44, and two of three measured positive shifts not reproduced", "least_change_taken_as_resolved": "0.75 V"}}}, "limits": "There is no silicon channel, gate metal or fixed charge, and the layer was put at the interface by hand. The potentials have no explicit long-range electrostatics. PET-MAD's energies favour large dipoles more than r²SCAN's do, so it probably exaggerates differences between layers. The slab's free faces can set its gap. The melt's height is fixed by an assumed volume for each oxide, which the added thickness mostly repeats.", "zero_of_the_shifts": "The blank only adds HfO₂ to HfO₂, which should shift nothing, yet its vacuum step lies 0.26 ± 0.05 V from that of the stack with no layer, for an unknown cause. So the zero of these shifts is unsure by about that much, and those from the blank were mostly more negative than the measured ones.", "cells": 126, "threshold_shift_V": {"mean": -0.857, "standard_error": 0.063}, "added_thickness_angstrom": {"mean": 3.181, "standard_error": 0.025}, "slab_gap_r2SCAN_plus_HSE06_opening_eV": {"mean": 3.719, "standard_error": 0.084}, "energy_per_cation_from_crystalline_oxide_eV": {"mean": -0.016, "standard_error": 0.03}, "single_cells_shifts_V": [0.04, 0.15, -1.03, -0.73, -1.73, -0.95, -0.93, -2.95, -0.93, -0.6, -1.69, -1.81, -0.56, -0.36, -0.24, -0.79, -0.52, -1.24, -0.81, -1.68, -0.14, -0.65, -0.59, 0.14, -0.23, -0.79, -1.29, -0.52, -1.71, 0.13, -1.58, -0.72, -1.68, -0.46, -0.73, -0.16, -1.42, -1.31, -1.75, 0.35, -0.56, -0.08, -0.25, -0.63, -0.65, -0.51, -0.36, -0.64, 0.45, -2.05, 0.62, -1.6, -1.6, -2.02, -1.46, -0.43, -0.88, -1.06, -1.57, -1.25, -0.27, -0.38, -0.49, -1.5, -0.97, -0.94, -0.39, -0.65, -0.97, 0.46, -1.55, -0.74, -1.29, -0.97, -1.55, -2.74, -2.0, -0.7, -1.41, -0.07, -1.44, -1.88, -0.29, -1.49, -0.42, -0.48, -1.43, -2.96, -0.73, -1.29, -0.28, -0.6, -2.18, -0.94, -0.76, -0.79, -0.76, -1.16, -1.4, -1.88, 0.59, -0.56, 0.26, -0.39, -0.58, -0.5, -0.22, -1.48, -0.81, -0.92, -0.81, -1.27, 0.49, -0.44, -1.63, -1.85, 0.14, -1.19, -0.78, -0.84, 0.27, -0.11, -1.14, -0.22, -0.17, -0.51], "report": "Means over 126 cells, each ± its standard error. Of its oxygens, 36% also bind Si and 49% Hf. Its depths have a standard deviation of 2.2 Å.\nTa: effective coordination number 5.1, with Ta–O bonds of 1.95 Å. Of its oxygens, 18% also bind Si and 63% Hf. Its depths have a standard deviation of 1.9 Å.\nAgainst the stack with no layer, Si–O–Si bridges change by −2.0 ± 0.2 a cell, and oxygens on just one Si by +4.3 ± 0.4. Against the blank, whose HfO₂ itself opens about two bridges, they change by −0.0 ± 0.2 and +0.2 ± 0.4.\nCells with an O–O bond: 2.\nThickness added to the stack with no layer: +3.18 ± 0.03 Å. The melt was held 3.11 Å taller, by an assumed 42.8 Å³ for each added cation with its oxygen, so this thickness mostly repeats an input.\nGap of the whole slab: 3.72 ± 0.08 eV, against 5.09 in the blank. It is r²SCAN's mean of 2.83 eV, plus the 0.89 eV that HSE06 adds in 4 of the cells.\nIn r²SCAN the highest filled state lies 93% on O, with 49% in the two unmelted outer layers. In r²SCAN the lowest empty state lies 47% on O, 46% on Po, with 1% in the two unmelted outer layers. A state's shares are as our DFT code divides it among the atoms, and another division would give other shares.\nEnergy to take in a cation from PoO₂ (space group 225, relaxed in r²SCAN in VASP) and Ta₂O₅ (space group 15, relaxed in r²SCAN in VASP): −0.02 ± 0.03 eV. It includes what the fast quench leaves in the glass.\nr²SCAN's root mean square force on the melted atoms was 0.45 eV/Å before it relaxed them. The largest force left in a cell has a median of 0.15 eV/Å, and is at most 1.44.", "run_times": ["melt and quench of 2 cells with the learned potential PET-MAD, 64 runs (169 atoms): 2,143 to 4,948 s each on 4 vCPUs (AMD EPYC, Intel Xeon).", "r²SCAN relaxation in our DFT code, 128 runs (169 atoms): 543 to 2,041 s each on 16 vCPUs (AMD EPYC, Intel Xeon).", "HSE06 single point in our DFT code, 4 runs (169 atoms): 779 to 1,603 s each on 16 vCPUs (AMD EPYC)."]}